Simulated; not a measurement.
{"series": "Ions by the loss of OiPr from MCl2(OiPr), in the gas", "what_changes": "the central atom, M", "about": "These values are gathered from the members' own records, and the series may have further members that aren't given here. A pair of members is compared in the methods that have both. The methods disagree on it if two put it in opposite orders, each by more than any stated margin, and it's otherwise too close to tell if one is within that margin. Signs are counted likewise. A percentage is null where the mean size is within the margin. Agreement between methods doesn't show that they're right.", "quantities": [{"quantity": "the threshold at 0 K of dissociative attachment, with the electron on what is lost, in eV", "methods_and_checks": ["A threshold is the least energy that an electron has to bring for the parts at rest, with no barrier or resonance calculated, and a negative one means that the step gives out energy. Single points in PySCF, in a triple-zeta basis with diffuse functions (quadruple zeta for CCSD(T)), on ωB97X-D3(BJ) structures, with a shared spin–orbit shift and, unless the value is vertical, zero-point energy. A member may never have been made. Each ion has the lowest form that any start reached. Other isomers weren't searched for, and may lie lower. Thresholds of attachment aren't checked against measurements."], "members": [{"member": "e⁻ + ScCl2(OiPr) → ScCl2 + OiPr⁻", "note": "ωB97M-V is 0.46 eV from CCSD(T) for this value, so the main value is unsure.", "ωB97M-V": 3.34, "PBE0-D3(BJ)": 3.45, "r²SCAN-D4": 3.41, "B2GP-PLYP-D3(BJ)": 3.63, "CCSD(T)": 3.8}, {"member": "e⁻ + YCl2(OiPr) → YCl2 + OiPr⁻", "ωB97M-V": 3.42, "PBE0-D3(BJ)": 3.31, "r²SCAN-D4": 3.27, "B2GP-PLYP-D3(BJ)": 3.37, "CCSD(T)": 3.43}, {"member": "e⁻ + LaCl2(OiPr) → LaCl2 + OiPr⁻", "ωB97M-V": 3.39, "PBE0-D3(BJ)": 3.23, "r²SCAN-D4": 3.15, "B2GP-PLYP-D3(BJ)": 3.27, "CCSD(T)": 3.35}, {"member": "e⁻ + ZrCl2(OiPr) → ZrCl2 + OiPr⁻", "ωB97M-V": 3.61, "PBE0-D3(BJ)": 3.56, "r²SCAN-D4": 3.52, "B2GP-PLYP-D3(BJ)": 3.7, "CCSD(T)": 3.71}, {"member": "e⁻ + HfCl2(OiPr) → HfCl2 + OiPr⁻", "note": "In the reference determinant of CCSD(T), HfCl2 is a mixture of spins (⟨S²⟩ is 0.51, against 0.00 for a pure singlet), which makes CCSD(T) and B2GP-PLYP-D3(BJ) less sure.", "ωB97M-V": 3.46, "PBE0-D3(BJ)": 3.66, "r²SCAN-D4": 3.74, "B2GP-PLYP-D3(BJ)": 3.71, "CCSD(T)": 3.56}, {"member": "e⁻ + BCl2(OiPr) → BCl2 + OiPr⁻", "ωB97M-V": 4.24, "PBE0-D3(BJ)": 4.05, "r²SCAN-D4": 3.87, "B2GP-PLYP-D3(BJ)": 4.13, "CCSD(T)": 4.14}, {"member": "e⁻ + AlCl2(OiPr) → AlCl2 + OiPr⁻", "ωB97M-V": 3.22, "PBE0-D3(BJ)": 3.0, "r²SCAN-D4": 2.95, "B2GP-PLYP-D3(BJ)": 3.16, "CCSD(T)": 3.19}, {"member": "e⁻ + GaCl2(OiPr) → GaCl2 + OiPr⁻", "ωB97M-V": 1.97, "PBE0-D3(BJ)": 1.9, "r²SCAN-D4": 1.85, "B2GP-PLYP-D3(BJ)": 2.06, "CCSD(T)": 2.11}, {"member": "e⁻ + SiCl2(OiPr) → SiCl2 + OiPr⁻", "ωB97M-V": 1.22, "PBE0-D3(BJ)": 1.49, "r²SCAN-D4": 1.55, "B2GP-PLYP-D3(BJ)": 1.44, "CCSD(T)": 1.34}, {"member": "e⁻ + GeCl2(OiPr) → GeCl2 + OiPr⁻", "ωB97M-V": -0.02, "PBE0-D3(BJ)": 0.11, "r²SCAN-D4": 0.14, "B2GP-PLYP-D3(BJ)": 0.1, "CCSD(T)": 0.05}, {"member": "e⁻ + SnCl2(OiPr) → SnCl2 + OiPr⁻", "ωB97M-V": -0.34, "PBE0-D3(BJ)": -0.28, "r²SCAN-D4": -0.23, "B2GP-PLYP-D3(BJ)": -0.36, "CCSD(T)": -0.34}, {"member": "e⁻ + PCl2(OiPr) → PCl2 + OiPr⁻", "ωB97M-V": 2.14, "PBE0-D3(BJ)": 1.99, "r²SCAN-D4": 1.89, "B2GP-PLYP-D3(BJ)": 2.07, "CCSD(T)": 2.08}, {"member": "e⁻ + AsCl2(OiPr) → AsCl2 + OiPr⁻", "ωB97M-V": 1.51, "PBE0-D3(BJ)": 1.47, "r²SCAN-D4": 1.4, "B2GP-PLYP-D3(BJ)": 1.55, "CCSD(T)": 1.56}, {"member": "e⁻ + SbCl2(OiPr) → SbCl2 + OiPr⁻", "ωB97M-V": 1.44, "PBE0-D3(BJ)": 1.41, "r²SCAN-D4": 1.36, "B2GP-PLYP-D3(BJ)": 1.5, "CCSD(T)": 1.51}], "agreement": {"margin": 0.05, "all methods": {"on_each_member's_sign": {"agree": 13, "disagree": 0, "too_close_to_tell": 1}, "on_each_pair's_order": {"agree": 80, "disagree": 6, "too_close_to_tell": 5}}, "PBE0-D3(BJ) against ωB97M-V": {"on_each_member's_sign": {"agree": 13, "disagree": 0, "too_close_to_tell": 1}, "on_each_pair's_order": {"agree": 84, "disagree": 3, "too_close_to_tell": 4}, "mean_difference": -0.0179, "mean_absolute_difference_as_percent_of_the_mean_size": 5.4, "mean_absolute_difference_in_changes_between_members_as_percent_of_their_mean_size": 10.9}, "r²SCAN-D4 against ωB97M-V": {"on_each_member's_sign": {"agree": 13, "disagree": 0, "too_close_to_tell": 1}, "on_each_pair's_order": {"agree": 82, "disagree": 4, "too_close_to_tell": 5}, "mean_difference": -0.0521, "mean_absolute_difference_as_percent_of_the_mean_size": 7.9, "mean_absolute_difference_in_changes_between_members_as_percent_of_their_mean_size": 15.2}, "B2GP-PLYP-D3(BJ) against ωB97M-V": {"on_each_member's_sign": {"agree": 13, "disagree": 0, "too_close_to_tell": 1}, "on_each_pair's_order": {"agree": 84, "disagree": 1, "too_close_to_tell": 6}, "mean_difference": 0.0521, "mean_absolute_difference_as_percent_of_the_mean_size": 4.8, "mean_absolute_difference_in_changes_between_members_as_percent_of_their_mean_size": 9.6}, "CCSD(T) against ωB97M-V": {"on_each_member's_sign": {"agree": 13, "disagree": 0, "too_close_to_tell": 1}, "on_each_pair's_order": {"agree": 83, "disagree": 3, "too_close_to_tell": 5}, "mean_difference": 0.0636, "mean_absolute_difference_as_percent_of_the_mean_size": 4.1, "mean_absolute_difference_in_changes_between_members_as_percent_of_their_mean_size": 8.5}}}, {"quantity": "the threshold at 0 K of dissociative ionisation, in eV", "methods_and_checks": ["A threshold is the least energy that an electron has to bring for the parts at rest, with no barrier or resonance calculated, and a negative one means that the step gives out energy. Single points in PySCF, in a triple-zeta basis with diffuse functions (quadruple zeta for CCSD(T)), on ωB97X-D3(BJ) structures, with a shared spin–orbit shift and, unless the value is vertical, zero-point energy. A member may never have been made. Each ion has the lowest form that any start reached. Other isomers weren't searched for, and may lie lower. The check that follows covers only the members that are marked as within it. On 16 measured thresholds of dissociative ionisation (of halomethanes, three hydrides and three carbonyls), ωB97M-V is off by a mean of 0.25 eV (2.1%), which passes the limit of 3% that was set beforehand, as do its trends."], "members": [{"member": "e⁻ + ScCl2(OiPr) → ScCl2⁺ + OiPr + 2 e⁻", "ωB97M-V": 12.24, "PBE0-D3(BJ)": 12.09, "r²SCAN-D4": 12.02, "B2GP-PLYP-D3(BJ)": 12.42, "CCSD(T)": 12.55}, {"member": "e⁻ + YCl2(OiPr) → YCl2⁺ + OiPr + 2 e⁻", "ωB97M-V": 11.7, "PBE0-D3(BJ)": 11.51, "r²SCAN-D4": 11.46, "B2GP-PLYP-D3(BJ)": 11.77, "CCSD(T)": 11.9}, {"member": "e⁻ + LaCl2(OiPr) → LaCl2⁺ + OiPr + 2 e⁻", "ωB97M-V": 10.97, "PBE0-D3(BJ)": 10.8, "r²SCAN-D4": 10.75, "B2GP-PLYP-D3(BJ)": 11.01, "CCSD(T)": 11.11}, {"member": "e⁻ + ZrCl2(OiPr) → ZrCl2⁺ + OiPr + 2 e⁻", "ωB97M-V": 12.54, "PBE0-D3(BJ)": 12.41, "r²SCAN-D4": 12.4, "B2GP-PLYP-D3(BJ)": 12.71, "CCSD(T)": 12.79}, {"member": "e⁻ + HfCl2(OiPr) → HfCl2⁺ + OiPr + 2 e⁻", "ωB97M-V": 12.85, "PBE0-D3(BJ)": 12.69, "r²SCAN-D4": 12.76, "B2GP-PLYP-D3(BJ)": 12.95, "CCSD(T)": 13.01}, {"member": "e⁻ + BCl2(OiPr) → BCl2⁺ + OiPr + 2 e⁻", "ωB97M-V": 13.16, "PBE0-D3(BJ)": 13.12, "r²SCAN-D4": 13.02, "B2GP-PLYP-D3(BJ)": 13.21, "CCSD(T)": 13.31}, {"member": "e⁻ + AlCl2(OiPr) → AlCl2⁺ + OiPr + 2 e⁻", "ωB97M-V": 12.67, "PBE0-D3(BJ)": 12.57, "r²SCAN-D4": 12.58, "B2GP-PLYP-D3(BJ)": 12.75, "CCSD(T)": 12.84}, {"member": "e⁻ + GaCl2(OiPr) → GaCl2⁺ + OiPr + 2 e⁻", "ωB97M-V": 11.81, "PBE0-D3(BJ)": 11.71, "r²SCAN-D4": 11.79, "B2GP-PLYP-D3(BJ)": 11.95, "CCSD(T)": 12.06}, {"member": "e⁻ + SiCl2(OiPr) → SiCl2⁺ + OiPr + 2 e⁻", "ωB97M-V": 12.57, "PBE0-D3(BJ)": 12.57, "r²SCAN-D4": 12.55, "B2GP-PLYP-D3(BJ)": 12.72, "CCSD(T)": 12.8}, {"member": "e⁻ + GeCl2(OiPr) → GeCl2⁺ + OiPr + 2 e⁻", "ωB97M-V": 11.83, "PBE0-D3(BJ)": 11.76, "r²SCAN-D4": 11.8, "B2GP-PLYP-D3(BJ)": 11.96, "CCSD(T)": 12.04}, {"member": "e⁻ + SnCl2(OiPr) → SnCl2⁺ + OiPr + 2 e⁻", "ωB97M-V": 11.32, "PBE0-D3(BJ)": 11.2, "r²SCAN-D4": 11.26, "B2GP-PLYP-D3(BJ)": 11.39, "CCSD(T)": 11.49}, {"member": "e⁻ + PCl2(OiPr) → PCl2⁺ + OiPr + 2 e⁻", "ωB97M-V": 12.36, "PBE0-D3(BJ)": 12.32, "r²SCAN-D4": 12.25, "B2GP-PLYP-D3(BJ)": 12.44, "CCSD(T)": 12.5}, {"member": "e⁻ + AsCl2(OiPr) → AsCl2⁺ + OiPr + 2 e⁻", "ωB97M-V": 11.85, "PBE0-D3(BJ)": 11.76, "r²SCAN-D4": 11.73, "B2GP-PLYP-D3(BJ)": 11.93, "CCSD(T)": 12.0}, {"member": "e⁻ + SbCl2(OiPr) → SbCl2⁺ + OiPr + 2 e⁻", "ωB97M-V": 11.5, "PBE0-D3(BJ)": 11.37, "r²SCAN-D4": 11.36, "B2GP-PLYP-D3(BJ)": 11.56, "CCSD(T)": 11.62}], "agreement": {"margin": 0.05, "all methods": {"on_each_member's_sign": {"agree": 14, "disagree": 0}, "on_each_pair's_order": {"agree": 84, "disagree": 0, "too_close_to_tell": 7}}, "PBE0-D3(BJ) against ωB97M-V": {"on_each_member's_sign": {"agree": 14, "disagree": 0}, "on_each_pair's_order": {"agree": 86, "disagree": 0, "too_close_to_tell": 5}, "mean_difference": -0.106, "mean_absolute_difference_as_percent_of_the_mean_size": 0.9, "mean_absolute_difference_in_changes_between_members_as_percent_of_their_mean_size": 8.7}, "r²SCAN-D4 against ωB97M-V": {"on_each_member's_sign": {"agree": 14, "disagree": 0}, "on_each_pair's_order": {"agree": 86, "disagree": 0, "too_close_to_tell": 5}, "mean_difference": -0.117, "mean_absolute_difference_as_percent_of_the_mean_size": 1.0, "mean_absolute_difference_in_changes_between_members_as_percent_of_their_mean_size": 11.5}, "B2GP-PLYP-D3(BJ) against ωB97M-V": {"on_each_member's_sign": {"agree": 14, "disagree": 0}, "on_each_pair's_order": {"agree": 84, "disagree": 0, "too_close_to_tell": 7}, "mean_difference": 0.1, "mean_absolute_difference_as_percent_of_the_mean_size": 0.8, "mean_absolute_difference_in_changes_between_members_as_percent_of_their_mean_size": 7.1}, "CCSD(T) against ωB97M-V": {"on_each_member's_sign": {"agree": 14, "disagree": 0}, "on_each_pair's_order": {"agree": 84, "disagree": 0, "too_close_to_tell": 7}, "mean_difference": 0.189, "mean_absolute_difference_as_percent_of_the_mean_size": 1.6, "mean_absolute_difference_in_changes_between_members_as_percent_of_their_mean_size": 8.4}}}, {"quantity": "the threshold at 0 K of dissociative attachment, with the electron on what remains, in eV", "methods_and_checks": ["A threshold is the least energy that an electron has to bring for the parts at rest, with no barrier or resonance calculated, and a negative one means that the step gives out energy. Single points in PySCF, in a triple-zeta basis with diffuse functions (quadruple zeta for CCSD(T)), on ωB97X-D3(BJ) structures, with a shared spin–orbit shift and, unless the value is vertical, zero-point energy. A member may never have been made. Each ion has the lowest form that any start reached. Other isomers weren't searched for, and may lie lower. Thresholds of attachment aren't checked against measurements."], "members": [{"member": "e⁻ + ScCl2(OiPr) → ScCl2⁻ + OiPr", "note": "ωB97M-V is 0.37 eV from CCSD(T) for this value, so the main value is unsure. In the reference determinant of CCSD(T), ScCl2⁻ is a mixture of spins (⟨S²⟩ is 0.34, against 0.00 for a pure singlet), which makes CCSD(T) less sure.", "ωB97M-V": 3.5, "PBE0-D3(BJ)": 3.58, "r²SCAN-D4": 3.64, "B2GP-PLYP-D3(BJ)": 3.79, "CCSD(T)": 3.87}, {"member": "e⁻ + YCl2(OiPr) → YCl2⁻ + OiPr", "ωB97M-V": 3.55, "PBE0-D3(BJ)": 3.57, "r²SCAN-D4": 3.75, "B2GP-PLYP-D3(BJ)": 3.62, "CCSD(T)": 3.62}, {"member": "e⁻ + LaCl2(OiPr) → LaCl2⁻ + OiPr", "ωB97M-V": 3.83, "PBE0-D3(BJ)": 3.74, "r²SCAN-D4": 3.63, "B2GP-PLYP-D3(BJ)": 3.79, "CCSD(T)": 3.72}, {"member": "e⁻ + ZrCl2(OiPr) → ZrCl2⁻ + OiPr", "ωB97M-V": 3.78, "PBE0-D3(BJ)": 3.92, "r²SCAN-D4": 3.87, "B2GP-PLYP-D3(BJ)": 4.01, "CCSD(T)": 3.95}, {"member": "e⁻ + HfCl2(OiPr) → HfCl2⁻ + OiPr", "ωB97M-V": 3.93, "PBE0-D3(BJ)": 4.01, "r²SCAN-D4": 4.18, "B2GP-PLYP-D3(BJ)": 4.13, "CCSD(T)": 4.04}, {"member": "e⁻ + BCl2(OiPr) → BCl2⁻ + OiPr", "ωB97M-V": 4.53, "PBE0-D3(BJ)": 4.51, "r²SCAN-D4": 4.45, "B2GP-PLYP-D3(BJ)": 4.68, "CCSD(T)": 4.53}, {"member": "e⁻ + AlCl2(OiPr) → AlCl2⁻ + OiPr", "ωB97M-V": 2.51, "PBE0-D3(BJ)": 2.4, "r²SCAN-D4": 2.54, "B2GP-PLYP-D3(BJ)": 2.69, "CCSD(T)": 2.67}, {"member": "e⁻ + GaCl2(OiPr) → GaCl2⁻ + OiPr", "ωB97M-V": 0.58, "PBE0-D3(BJ)": 0.55, "r²SCAN-D4": 0.57, "B2GP-PLYP-D3(BJ)": 0.81, "CCSD(T)": 0.84}, {"member": "e⁻ + SiCl2(OiPr) → SiCl2⁻ + OiPr", "ωB97M-V": 1.87, "PBE0-D3(BJ)": 1.81, "r²SCAN-D4": 1.88, "B2GP-PLYP-D3(BJ)": 2.05, "CCSD(T)": 2.01}, {"member": "e⁻ + GeCl2(OiPr) → GeCl2⁻ + OiPr", "ωB97M-V": 0.28, "PBE0-D3(BJ)": 0.25, "r²SCAN-D4": 0.29, "B2GP-PLYP-D3(BJ)": 0.46, "CCSD(T)": 0.44}, {"member": "e⁻ + SnCl2(OiPr) → SnCl2⁻ + OiPr", "ωB97M-V": -0.21, "PBE0-D3(BJ)": -0.26, "r²SCAN-D4": -0.21, "B2GP-PLYP-D3(BJ)": -0.14, "CCSD(T)": -0.1}, {"member": "e⁻ + PCl2(OiPr) → PCl2⁻ + OiPr", "ωB97M-V": 2.24, "PBE0-D3(BJ)": 2.14, "r²SCAN-D4": 2.14, "B2GP-PLYP-D3(BJ)": 2.31, "CCSD(T)": 2.28}, {"member": "e⁻ + AsCl2(OiPr) → AsCl2⁻ + OiPr", "note": "The methods disagree on the spin of AsCl2⁻: the triplet is lower in r²SCAN-D4, by up to 0.04 eV. The relaxed AsCl2⁻ is taken as the singlet in every method.", "ωB97M-V": 1.47, "PBE0-D3(BJ)": 1.44, "r²SCAN-D4": 1.46, "B2GP-PLYP-D3(BJ)": 1.62, "CCSD(T)": 1.59}, {"member": "e⁻ + SbCl2(OiPr) → SbCl2⁻ + OiPr", "note": "The methods disagree on the spin of SbCl2⁻: the triplet is lower in PBE0-D3(BJ) and r²SCAN-D4, by up to 0.10 eV. The relaxed SbCl2⁻ is taken as the singlet in every method.", "ωB97M-V": 1.28, "PBE0-D3(BJ)": 1.25, "r²SCAN-D4": 1.3, "B2GP-PLYP-D3(BJ)": 1.45, "CCSD(T)": 1.45}], "agreement": {"margin": 0.05, "all methods": {"on_each_member's_sign": {"agree": 14, "disagree": 0}, "on_each_pair's_order": {"agree": 87, "disagree": 3, "too_close_to_tell": 1}}, "PBE0-D3(BJ) against ωB97M-V": {"on_each_member's_sign": {"agree": 14, "disagree": 0}, "on_each_pair's_order": {"agree": 89, "disagree": 0, "too_close_to_tell": 2}, "mean_difference": -0.0164, "mean_absolute_difference_as_percent_of_the_mean_size": 2.6, "mean_absolute_difference_in_changes_between_members_as_percent_of_their_mean_size": 4.6}, "r²SCAN-D4 against ωB97M-V": {"on_each_member's_sign": {"agree": 14, "disagree": 0}, "on_each_pair's_order": {"agree": 87, "disagree": 1, "too_close_to_tell": 3}, "mean_difference": 0.025, "mean_absolute_difference_as_percent_of_the_mean_size": 3.4, "mean_absolute_difference_in_changes_between_members_as_percent_of_their_mean_size": 7.4}, "B2GP-PLYP-D3(BJ) against ωB97M-V": {"on_each_member's_sign": {"agree": 14, "disagree": 0}, "on_each_pair's_order": {"agree": 88, "disagree": 0, "too_close_to_tell": 3}, "mean_difference": 0.152, "mean_absolute_difference_as_percent_of_the_mean_size": 6.6, "mean_absolute_difference_in_changes_between_members_as_percent_of_their_mean_size": 5.3}, "CCSD(T) against ωB97M-V": {"on_each_member's_sign": {"agree": 14, "disagree": 0}, "on_each_pair's_order": {"agree": 88, "disagree": 1, "too_close_to_tell": 2}, "mean_difference": 0.126, "mean_absolute_difference_as_percent_of_the_mean_size": 5.9, "mean_absolute_difference_in_changes_between_members_as_percent_of_their_mean_size": 6.9}}}]}